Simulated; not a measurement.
{"formula": "Hf3Ti4Bi2", "space_group": "C2/m", "property": "Bader charges", "method": {"name": "r²SCAN, with Bader's analysis of the density", "program": "our DFT code", "known_error": "In our tests on over 100 crystals, our DFT code's and VASP's mean charges of an element differed by 0.01 e in the median, and by about 0.3 e at most, in perchlorates, where our DFT code's match a calculation with all the electrons."}, "notes": ["A Bader charge is not an oxidation state: in a salt it's usually smaller, and in an alloy it also counts how the atoms share the space.", "Our own script averages the atoms' charges, and gives any maximum of the density on a bond between two like atoms of a non-metal or metalloid to those atoms.", "Electrons between the atoms, as in an electride, count as an atom's unless the density has a maximum there.", "The values leave out spin–orbit coupling.", "The remaining notes are on the crystal's structure and ground state.", "r²SCAN can give a metal moments that are too large, or that the real one lacks, and can choose the wrong order."], "values": {"mean_charges_e": {"Hf": 0.13, "Ti": 0.57, "Bi": -1.34}, "mean_basin_volumes_Å3": {"Hf": 21.7, "Ti": 15.3, "Bi": 29.5}}, "structure": {"cell": {"a": 10.504, "b": 3.75, "c": 9.973, "beta": 109.37}, "sites": [["Hf", "2a", 0, 0, 0], ["Hf", "4i", 0.35, 0, 0.4583], ["Ti", "4i", 0.0017, 0, 0.68], ["Ti", "4i", 0.3343, 0, 0.1042], ["Bi", "4i", 0.3226, 0, 0.7742]], "relaxed_in": "r²SCAN", "starting_structure": "a calculated one from the Alexandria database"}, "ground_state": {"method": "r²SCAN", "program": "our DFT code", "energy_above_hull_meV_per_atom": 88, "magnetic_order": "antiferromagnetic"}, "run_times": {"this_property": ["Our DFT code, r²SCAN single point with Bader charges (18 atoms, 270 k-points, spin-polarised): 3.2 min on 16 vCPUs (Intel Xeon)."]}}